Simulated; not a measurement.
{"formula": "Eu2ScSbO6", "space_group": "Fm-3m", "property": "magnetocrystalline anisotropy and orbital moments", "method": {"name": "r²SCAN with spin–orbit coupling, by second variation with a local stand-in for r²SCAN's exchange–correlation kernel in the spins' response", "program": "dft", "known_error": "We haven't tested its orbital moments against measurements."}, "notes": ["The crystal and its order are cubic, so to second order in the coupling no direction is favoured. The fourth-order constant that is left isn't calculated.", "Orbital moments are means over a site's atoms, within atomic spheres, in second variation, and positive where parallel to the atom's spin.", "The finest k-mesh has 125 points, with 81 empty bands and a smearing of 0.05 eV.", "The remaining notes are on the crystal's structure and ground state.", "r²SCAN can make the volume of a compound of divalent Eu 5% too small.", "r²SCAN puts europium's filled 4f states too high, so the real gap may be much wider than r²SCAN's.", "With spin–orbit coupling a gap in r²SCAN is usually too narrow, so it needn't be nearer the real one than the gap without.", "r²SCAN can choose the wrong magnetic order, or give one to a crystal that really has none."], "caution": "The crystal's structure or ground state is in some doubt; see the notes after the results.", "values": {"anisotropy_constant_MJ_per_m3": null, "spin_magnetisation_T": 1.25, "orbital_moments_μB": {"spins along a": {"Eu": -0.01}}}, "structure": {"cell": {"a": 8.06}, "sites": [["Eu", "8c", 0.25, 0.25, 0.25], ["Sc", "4a", 0, 0, 0], ["Sb", "4b", 0.5, 0.5, 0.5], ["O", "24e", 0.2561, 0, 0]], "relaxed_in": "r²SCAN", "starting_structure": "a calculated one from the Open Quantum Materials Database"}, "ground_state": {"method": "r²SCAN", "program": "dft", "energy_above_hull_meV_per_atom": 84, "magnetic_order": "ferromagnetic"}, "notes_on_the_results": {"notes": ["Spin–orbit coupling is added to the collinear state by second variation. In r²SCAN the spin moments within atomic spheres are Eu 6.87 μB. Without spin–orbit coupling, and on a rough k-mesh, the gap is about 0.9 eV.", "The remaining notes are on the crystal's structure and ground state.", "Another structure of this formula, one built by analogy with a form of Sr₂ScSbO₆, in space group P2_1/c, lies 28 meV per atom below the crystal.", "Going by its formulas, the lowest mixture of competing phases holds more trivalent Eu than the crystal does. r²SCAN binds that ion too weakly, and so puts the crystal too low against that mixture."]}, "run_times": {"this_property": ["r²SCAN single point with force-theorem magnetic anisotropy (10 atoms, 5×5×5 k-mesh, spin-polarised): 35 s on 4 vCPUs (Intel Xeon)."]}}